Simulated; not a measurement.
{"formula": "La2Cu2O2SeS", "space_group": "P4mm", "property": "Seebeck coefficient against doping and temperature", "of": {"carriers": "electrons"}, "method": {"name": "Boltzmann equation at a constant relaxation time, on HSE06's bands with spin–orbit coupling", "program": "The DFT code and BoltzTraP2 26.3.1", "known_error": "In our only tests with gaps over 1 eV in r²SCAN, on three oxides and TiCoSb, whose gaps reach 2.2 eV, it fell short of all 14 measured coefficients, typically by a third. Our tests had bands that were fitted to HSE06's levels at fewer k-points. Our checks add no k-points between the lines that a note describes, so a value can occasionally be off by several times what they show, above all where many bands cross near an edge, as in a supercell."}, "notes": ["Each mass is that of one parabolic band with as many electrons and the same conductivity or Seebeck coefficient.", "The values without an axis are for grains of all orientations side by side.", "While one sign of carrier conducts, the coefficient depends on how the relaxation time changes with energy, and not on its length. The second set of values has scattering in proportion to the density of states, which in doped crystals missed measurements by more, nearly always falling short, and sometimes had the wrong sign.", "Doping only moves the Fermi level in the static crystal's bands, which is crude at 10²¹ per cm³. Phonon drag and polarons are left out, and whether the crystal can be so doped or so heated isn't calculated.", "The remaining notes are on the crystal's structure and ground state.", "r²SCAN binds monovalent Cu in oxides too weakly against divalent Cu and the metal, by about 0.1 eV for each Cu atom in our test against measurement. So it makes Cu₂O unstable against CuO and Cu, though the real one is stable.", "r²SCAN puts Cu's and Ag's filled d levels too high, so such a compound's gap is typically 0.6 to 1.1 eV too narrow, and can close."], "caution": "Some of these results are doubtful; see the notes after them.", "structure": {"cell": {"a": 4.017, "c": 8.691}, "sites": [["La", "1a", 0, 0, 0], ["La", "1b", 0.5, 0.5, 0.2883], ["Cu", "2c", 0.5, 0, 0.6621], ["O", "2c", 0.5, 0, 0.1439], ["Se", "1a", 0, 0, 0.485], ["S", "1b", 0.5, 0.5, 0.8097]], "relaxed_in": "r²SCAN", "starting_structure": "a calculated one from the Materials Project"}, "values": {"net_doping_per_cm3": [1e+18, 1e+19, 1e+20, 1e+21], "seebeck_coefficient_microvolt_per_K": {"300 K": [-472, -280, -120, -34], "600 K": [-576, -380, -195, -77], "900 K": [-642, -445, -255, -119]}, "seebeck_coefficient_with_scattering_by_density_of_states_microvolt_per_K": {"300 K": [-407, -216, -75, 0], "600 K": [-509, -313, -137, -7], "900 K": [-567, -370, -182, -26]}, "seebeck_coefficient_by_axis_microvolt_per_K": {"a": {"300 K": [-472, -279, -120, -36], "600 K": [-576, -379, -195, -77], "900 K": [-642, -444, -254, -116]}, "c": {"300 K": [-479, -286, -127, -11], "600 K": [-580, -383, -195, -72], "900 K": [-650, -453, -263, -159]}}, "conductivity_over_relaxation_time_1e18_per_ohm_m_s": {"300 K": [0.05, 0.5, 4.7, 36], "600 K": [0.046, 0.46, 4.5, 35], "900 K": [0.042, 0.42, 4.1, 32]}, "conductivity_over_relaxation_time_by_axis_1e18_per_ohm_m_s": {"a": {"300 K": [0.071, 0.7, 6.7, 52], "600 K": [0.065, 0.65, 6.3, 50], "900 K": [0.059, 0.59, 5.7, 45]}, "c": {"300 K": [0.0089, 0.089, 0.9, 6.0], "600 K": [0.0087, 0.087, 0.86, 5.9], "900 K": [0.008, 0.08, 0.78, 6.2]}}, "fermi_level_above_the_conduction_band_bottom_eV": {"300 K": [-0.07, -0.01, 0.08, 0.34], "600 K": [-0.21, -0.09, 0.05, 0.31], "900 K": [-0.37, -0.19, 0.0, 0.28]}, "conductivity_mass_in_electron_masses": {"300 K": [0.56, 0.57, 0.59, 0.78], "600 K": [0.61, 0.61, 0.63, 0.8], "900 K": [0.67, 0.67, 0.69, 0.87]}, "seebeck_mass_in_electron_masses": {"300 K": [0.85, 0.86, 0.97, 1.2], "600 K": [0.95, 0.96, 0.99, 1.3], "900 K": [1.1, 1.1, 1.1, 1.5]}, "highest_power_factor_over_relaxation_time_1e10_W_per_m_K2_s": {"300 K": 6.9, "600 K": 21, "900 K": 46}, "doping_at_that_power_factor_per_cm3": {"300 K": 1e+20, "600 K": 1e+21, "900 K": 1e+21}, "seebeck_coefficient_at_that_power_factor_microvolt_per_K": {"300 K": -118, "600 K": -77, "900 K": -119}, "with_a_coefficient_of_at_least_100_microvolt_per_K": {"highest_power_factor_over_relaxation_time_1e10_W_per_m_K2_s": {"600 K": 19}, "doping_at_that_power_factor_per_cm3": {"600 K": 3e+20}, "seebeck_coefficient_at_that_power_factor_microvolt_per_K": {"600 K": -132}}, "gap_of_these_bands_eV": 2.74}, "ground_state": {"method": "r²SCAN", "program": "dft", "energy_above_hull_meV_per_atom": 1, "magnetic_order": "none"}, "notes_on_the_results": {"notes": ["HSE06's levels were calculated at every k-point. A rough fit to them, from r²SCAN's bands, served only to choose the first of those k-points.", "The bands have a gap of 2.74 eV, against a gap of 1.85 eV in r²SCAN with spin–orbit coupling. HSE06 places f bands only roughly, so these results would be unreliable if the narrow f bands of La lay near a band edge, which this calculation doesn't tell.", "Within 0.3 eV of their bottom, the conduction bands have minima at Γ (one valley) and at Γ (one valley, 0.07 eV higher).", "The sums count the calculated bands' states within 1.2 eV of the band edges, with BoltzTraP2's limit on the Fermi function's argument (fd._FD_XMAX) set to 60. For the second set, our script finds the mean squared velocity at each energy in bins of 0.005 meV, on up to eight randomly shifted k-meshes.", "BoltzTraP2 interpolated the bands from 307 k-points that symmetry leaves distinct, and misses further points near the edges by about 1 meV. The crystal's lattice planes lie up to 8.7 Å apart, so each k-point near a band edge was put on a line of 12 across the zone, at right angles to those planes. As a check, the sums were repeated with lines of half as many, and with a Fourier series that is smoother from one line to the next, each time with other random shifts. That changes the given tables of Seebeck coefficients and conductivities by 1% or less, with a coefficient's size taken as at least 86 μV/K and at most 500.", "The highest power factor is sought among the dopings of 10¹⁷ to 10²¹ per cm³ that give the coefficient the carriers' own sign, and leave the Fermi level within 0.5 eV of the gap. At 600 and 900 K it is still rising at one of those limits. At 600 K its coefficient is under 100 μV/K in size, so the carriers' own conduction of heat would leave a poor thermoelectric."]}, "run_times": {"this_property": ["r²SCAN+SOC single point with band energies, 3 runs (8 atoms, 64 k-points): from 14 s (bands at 40 k-points) to 16 s (bands at 53 k-points) on 16 vCPUs (AMD EPYC), summing to 44 s.", "r²SCAN+SOC single point with band energies, 2 runs (8 atoms, 64 k-points): 23 s (bands at 10 k-points) and 23 s (bands at 14 k-points) on 4 vCPUs (AMD EPYC).", "Gaussian-process model of a hybrid's correction to the bands, 5 runs: 2 to 3 s each on 4 vCPUs (Intel Xeon), summing to 12 s.", "HSE06+SOC single point with band energies, 4 runs (8 atoms, 32 k-points, light settings): from 85 s (bands at 16 k-points) to 1.7 min (bands at 20 k-points) on 16 vCPUs (AMD EPYC), summing to 6.2 min.", "HSE06+SOC single point with band energies, 2 runs (8 atoms, 32 k-points, light settings): 14 min (bands at 171 k-points) and 33 min (bands at 157 k-points) on 16 vCPUs (Intel Xeon).", "BoltzTraP2, band interpolation and Boltzmann transport, 3 runs (8 atoms, 16 bands): from 24 s to 39 s (both of those: 307 irreducible k-points) on 4 vCPUs (AMD EPYC), summing to 96 s.", "BoltzTraP2, band interpolation and search for valleys (8 atoms, 16 bands, 127 irreducible k-points): 3 s on 4 vCPUs (AMD EPYC).", "Together these used 15 vCPU-hours."]}}